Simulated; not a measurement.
{"formula": "Zn3In2Se6", "space_group": "R3", "property": "point defect", "of": {"defect": "In vacancy", "site": ["In", "3a", 0, 0, 0.4964]}, "method": {"name": "HSE06 supercell at one k-point, with the atoms held where r²SCAN+rVV10 left them after a search in PBEsol, and corrected for its size", "program": "VASP 6.6.1, with our DFT code for the band gap and the permittivities, and pydefect 0.10.1 for the correction", "known_error": "This sort of defect wasn't checked systematically, but donors' levels deeper than 0.1 eV were 0.3 eV from measured ones on average, and anion vacancies' 0.5 eV; it binds localised holes less deeply than our study in r²SCAN, by up to 2 eV in the widest gaps."}, "notes": ["Charges from +3 to −3 were calculated, in a supercell of 55 atoms whose images lie 10.4 Å apart. There, at one mean-value k-point, away from Γ, VASP relaxed 41 defect structures with PBEsol, and then, with r²SCAN+rVV10, the best at each charge that the defect held. A relaxation stops, often at its first step in the second functional, once it is predicted to gain under 4 meV more in the first or 8 meV in the second, and that gain is counted. One that runs out of steps may have up to 50 meV left. The size correction (after Kumagai and Oba) uses a static permittivity of 9.7 to 11.1 by axis. Of two sites it is on the one that is lowest at a charge of −3, by 0.09 eV in PBEsol. Its other charges were started only there, and on another site its levels may differ.", "The remaining notes are on the crystal's structure and ground state.", "The gap in r²SCAN+rVV10 is typically 20 to 30% too narrow, by our tests."], "caution": "Some of these results are doubtful; see the notes after them.", "structure": {"cell": {"a": 6.956, "c": 19.848}, "sites": [["Zn", "9b", 0.0016, 0.3139, 0], ["In", "3a", 0, 0, 0.1632], ["In", "3a", 0, 0, 0.4964], ["Se", "3a", 0, 0, 0.2957], ["Se", "3a", 0, 0, 0.6279], ["Se", "3a", 0, 0, 0.9503], ["Se", "9b", 0.0363, 0.3699, 0.456]], "relaxed_in": "r²SCAN+rVV10", "starting_structure": "a calculated one, made by putting other elements into a structure from the Materials Project or the Crystallography Open Database and relaxing it with the learned potential PET-OMat"}, "values": {"host_band_gap_eV": 1.88, "stable_charges": [2, 1, -1, -2, -3], "further_charges_may_be_stable": true, "transition_levels": [{"charges": "+2/+1", "above_valence_band_eV": 0.38, "below_conduction_band_eV": 1.5}, {"charges": "+1/-1", "above_valence_band_eV": null, "below_conduction_band_eV": null}, {"charges": "-1/-2", "above_valence_band_eV": null, "below_conduction_band_eV": null}, {"charges": "-2/-3", "above_valence_band_eV": 1.61, "below_conduction_band_eV": 0.27}]}, "ground_state": {"method": "r²SCAN+rVV10", "program": "our DFT code", "energy_above_hull_meV_per_atom": 19, "magnetic_order": "none"}, "notes_on_the_results": {"notes": ["VASP then ran HSE06 on eight of the defect's structures and on the perfect cell, with the atoms held. Those are the states that were stable in r²SCAN or might become so, and the hybrid hasn't tested any other charge. The valence-band top is the perfect cell's highest level, moved by r²SCAN's step from its k-point to the true top, and the gap of 1.9 eV is HSE06's by our DFT code.", "A hybrid can put a charge's structures and spins in another order than r²SCAN+rVV10 does, and tends to favour bonds between anions. So any other one that r²SCAN+rVV10 had relaxed was to be repeated too, if by r²SCAN+rVV10's differences of energy it would come within 0.2 eV of being stable in HSE06, or within 0.8 eV where it has more such bonds than r²SCAN+rVV10's choice. That added one run, at a charge of +1, but that changes none of the stable states.", "As the Fermi level rises through the gap, the defect's charge goes from +2 to +1, then −1, then −2, then −3. (+2/+1) lies 0.38 eV above the valence-band top and 1.50 eV below the conduction-band bottom. (−2/−3) lies 1.61 eV above the valence-band top and 0.27 eV below the conduction-band bottom.", "At a charge of −3, its 4 nearest Se (at first 2.58 to 2.61 Å away) move about 0.25 Å inwards. At a charge of −2, with one unpaired electron and 82% of the atoms' spin on two Se, its 4 nearest Se (at first 2.58 to 2.61 Å away) move by 0.2 to 0.7 Å inwards. At a charge of −1, one Se atom nearby moves 1.3 Å towards the site, and then has 1 Se at 2.46 Å, 1 Zn at 2.60 Å and 1 In at 2.69 Å. At a charge of +1, one Se atom nearby moves 3.0 Å, into the empty site, and then has 3 Se at 2.55 to 2.66 Å. At a charge of +2, with one unpaired electron and 90% of the atoms' spin on four Se, one Se atom nearby moves 2.7 Å, into the empty site, and then has 3 Se at 2.49 to 2.57 Å.", "At a charge of +3 and +1 at least one starting structure didn't settle, or rearranged the whole cell, and is left out. At a charge of −1 or above, the vacancy's holes can bond the anions around it in many ways. So further starting structures brought those anions together, or moved one towards the empty site. The most promising new structures, if any, were also relaxed in r²SCAN+rVV10, and count where it finds them clearly lower. A still lower one isn't ruled out. That near the conduction-band bottom, and at so high a charge, (−2/−3) may not lie in the gap at all, given the error of the correction for the cell's size.", "At a charge of +1 and +2 it has in effect become Se on In's site beside a vacancy of Se. No barrier to that change was calculated, so a plain vacancy may persist, with other levels. Only the nearest neighbours are listed, so longer bonds may be left out.", "The study in r²SCAN has these doubts, which the hybrid hasn't tested. With the Fermi level at the conduction-band bottom, Zn on In's site and a distant vacancy of Zn together cost 1.0 eV less, so there this vacancy may turn into such a pair.", "Separate calculations, on this crystal or similar ones, suggest that, at a charge of −1 or −2, the vacancy may have a lower structure than this search found, in which an atom of another element has left its own site for the empty one. So the values that this is estimated to change most aren't given, and others may be off by some tenths of an eV. The other values and notes are for the structures that were found, which may persist behind a barrier that wasn't calculated."]}, "run_times": {"this_property": ["Our DFT code, r²SCAN single point, 2 runs (11 atoms): 11 s (50 k-points) and 24 s (162 k-points) on 4 vCPUs (AMD EPYC).", "Our DFT code, r²SCAN single point with band energies, 4 runs (11 atoms): from 11 s (50 k-points, bands at 3 k-points) to 28 s (81 k-points, bands at 4 k-points) on 4 vCPUs, summing to 77 s.", "Our DFT code, HSE06 single point (11 atoms, 4×4×4 k-mesh): 53 s on 16 vCPUs (AMD EPYC).", "Our DFT code, r²SCAN DFPT Γ-point phonons, permittivity and Born charges with their ground state (11 atoms, 98 k-points, further k-points of its own for the field's response): 72 s on 16 vCPUs (AMD EPYC).", "pydefect, finite-size charge corrections, 58 runs: 2 to 4 s each on 4 vCPUs, summing to 2.2 min.", "Its runs, timed or not, include those on the perfect crystal, and the semilocal search for the defect's structures."]}}